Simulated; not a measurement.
{"formula": "AlS", "space_group": "R-3m", "property": "spin–orbit splittings at the band edges", "method": {"name": "r²SCAN with spin–orbit coupling", "program": "dft", "known_error": "In our tests on 11 semiconductors with no atom heavier than tellurium, r²SCAN's split-off energies were typically 5% under the measured ones (in Carrier and Wei, arXiv:cond-mat/0403409), while its gaps are usually too narrow, and its spin splittings have had only one test against measurement (Sakano et al., arXiv:1205.3005)."}, "notes": ["The bands, and so the gap, were made self-consistent with spin–orbit coupling, with no atom moved.", "The crystal has an inversion, which with time reversal keeps every level twofold, so no band's spins are split.", "Coordinates of k are in the reciprocal axes of the conventional cell.", "The remaining notes are on the crystal's structure and ground state.", "The gap in r²SCAN+rVV10 is typically 20 to 30% too narrow, by our tests."], "caution": "The crystal's structure or ground state is in some doubt; see the notes after the results.", "structure": {"cell": {"a": 3.574, "c": 23.762}, "sites": [["Al", "6c", 0, 0, 0.0544], ["S", "6c", 0, 0, 0.235]], "relaxed_in": "r²SCAN+rVV10", "starting_structure": "a calculated one from the Alexandria database"}, "values": {"r²SCAN_gap_without_the_coupling_eV": 1.69, "r²SCAN_gap_with_the_coupling_eV": 1.69, "valence_top_at": "near k = (0.03, 0.03, 1.5)", "conduction_bottom_at": "zone-boundary point k = (0, 0.5, 1)", "valence_spin_splitting_meV": 0, "valence_spin_splitting_coefficient_α_eV_Å": 0, "conduction_spin_splitting_meV": 0, "conduction_spin_splitting_coefficient_α_eV_Å": 0}, "ground_state": {"method": "r²SCAN+rVV10", "program": "dft", "energy_above_hull_meV_per_atom": 48, "magnetic_order": "none"}, "notes_on_the_results": {"notes": ["Without the coupling, neither edge is a threefold level that lies clear of the other bands, so no split-off energy is given.", "The remaining notes are on the crystal's structure and ground state.", "Another structure of this formula, one built by analogy with a form of GaS, in space group P6_3/mmc, lies 8 meV per atom below the crystal."]}, "run_times": {"this_property": ["r²SCAN single point, 2 runs (4 atoms): 3 s (100 k-points) and 6 s (512 k-points) on 4 vCPUs (AMD EPYC).", "r²SCAN single point with band energies, 3 runs (4 atoms, 100 k-points): from 4 s (bands at 19 k-points) to 6 s (bands at 94 k-points) on 4 vCPUs (AMD EPYC), summing to 15 s.", "r²SCAN+SOC single point with band energies (4 atoms, 100 k-points, with a search for the band edges over many further k-points): 3 s on 16 vCPUs (AMD EPYC).", "Together these used 2.4 vCPU-minutes."]}}